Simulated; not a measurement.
{"formula": "Zr3CP", "space_group": "Cmcm", "property": "Bader charges", "method": {"name": "r²SCAN, with Bader's analysis of the density", "program": "our DFT code", "known_error": "In our tests on over 100 crystals, our DFT code's and VASP's mean charges of an element differed by 0.01 e in the median, and by about 0.3 e at most, in perchlorates, where our DFT code's match a calculation with all the electrons."}, "notes": ["Sites are numbered by element in the order of the structure's list, and are given only where an element's atoms differ by 0.05 e or more.", "A Bader charge is not an oxidation state: in a salt it's usually smaller, and in an alloy it also counts how the atoms share the space.", "Our own script averages the atoms' charges, and gives any maximum of the density on a bond between two like atoms of a non-metal or metalloid to those atoms.", "Electrons between the atoms, as in an electride, count as an atom's unless the density has a maximum there."], "values": {"mean_charges_e": {"Zr": 1.38, "C": -2.21, "P": -1.94}, "charges_of_unlike_sites_e": {"Zr1": 1.48, "Zr2": 1.34}, "mean_basin_volumes_Å3": {"Zr": 15.1, "C": 14.8, "P": 23.2}}, "structure": {"cell": {"a": 3.48, "b": 11.048, "c": 8.671}, "sites": [["Zr", "4c", 0, 0.0654, 0.25], ["Zr", "8f", 0, 0.3674, 0.058], ["C", "4a", 0, 0, 0], ["P", "4c", 0, 0.7467, 0.25]], "relaxed_in": "r²SCAN", "starting_structure": "a calculated one, made by putting other elements into a structure from the Materials Project or the Crystallography Open Database and relaxing it with the learned potential PET-OMat"}, "ground_state": {"method": "r²SCAN", "program": "our DFT code", "energy_above_hull_meV_per_atom": 0, "magnetic_order": "none"}, "run_times": {"this_property": ["Our DFT code, r²SCAN single point with Bader charges (10 atoms, 576 k-points): 25 s on 4 vCPUs (AMD EPYC)."]}}